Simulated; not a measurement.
{"formula": "Sr3SbSe4", "space_group": "I4/mmm", "property": "plasma frequency and Fermi velocity", "method": {"name": "r²SCAN+rVV10", "program": "The DFT code and BoltzTraP2 26.3.1", "known_error": "In our tests on 28 metals, its plasma frequencies missed the measured ones by 13% in the median and were mostly too high, most of all in the magnets Fe and FeSn, at 1.7 and 2.6 times the measured."}, "notes": ["BoltzTraP2 interpolated the bands from 4641 irreducible k-points. The sums over the Fermi surface are at 300 K, without spin–orbit coupling. The plasma frequency is Drude's, unscreened. All electrons are taken to have one mean free path λ, which isn't calculated. Correlations that make electrons heavier are left out."], "caution": "Some of these results are doubtful; see the notes after them.", "structure": {"cell": {"a": 6.218, "c": 12.221}, "sites": [["Sr", "2a", 0, 0, 0], ["Sr", "4d", 0, 0.5, 0.25], ["Sb", "2b", 0, 0, 0.5], ["Se", "4c", 0, 0.5, 0], ["Se", "4e", 0, 0, 0.2573]], "relaxed_in": "r²SCAN+rVV10", "starting_structure": "a calculated one from the Alexandria database"}, "values": {"plasma_frequency_eV": 4.17, "rms_fermi_velocity_1e5_m_per_s": 13.3, "resistivity_times_mean_free_path_1e-16_ohm_m2": 37.5, "lowest_plasma_frequency_eV": 0.14, "highest_plasma_frequency_eV": 5.11, "resistivity_times_mean_free_path_along_best_axis_1e-16_ohm_m2": 25.0, "resistivity_times_mean_free_path_along_worst_axis_1e-16_ohm_m2": null}, "ground_state": {"method": "r²SCAN+rVV10", "program": "dft", "energy_above_hull_meV_per_atom": 102, "magnetic_order": "none"}, "notes_on_the_results": {"notes": ["The plasma frequency is 5.11 eV in the ab plane and 0.14 along c, with a root mean square of 4.17. On their own k-mesh, these sums have 0.11 states per eV and atom at the Fermi level.", "The resistivity times λ is 25.0 × 10⁻¹⁶ Ω m² in the ab plane and 31000 along c, with a harmonic mean of 37.5. A product of over 999 isn't given as a value, since it is only rough, and the k-mesh's noise can make it far too low.", "A plasma frequency under 0.2 eV may be mostly the k-mesh's noise."]}, "run_times": {"this_property": ["r²SCAN+rVV10 single point with band energies (8 atoms, 200 k-points, bands at 46 k-points): 28 s on 4 vCPUs (Intel Xeon).", "r²SCAN+rVV10 single point with band energies, 12 runs (8 atoms, 200 k-points): from 9 s (bands at 288 k-points) to 45 s (bands at 320 k-points) on 16 vCPUs, summing to 4.7 min.", "BoltzTraP2, band interpolation and Boltzmann transport, 4 runs (8 atoms, 2 bands): from 5 s (46 irreducible k-points) to 20 s (1,590 irreducible k-points) on 4 vCPUs (Intel Xeon), summing to 36 s.", "BoltzTraP2, band interpolation and Boltzmann transport (8 atoms, 2 bands, 4,641 irreducible k-points): 2.0 min on 32 vCPUs (AMD EPYC).", "Together these used 2.4 vCPU-hours."]}}